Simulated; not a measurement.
{"formula": "PbVO3Cl", "space_group": "Pnma", "property": "the gap in a hybrid whose share of exact exchange follows the crystal's screening", "method": {"name": "a dielectric-dependent hybrid, starting from the crystal as relaxed in r²SCAN+rVV10", "program": "dft", "run_in": "DD-r²SCANH with spin–orbit coupling", "in_general": "DD-r²SCANH is r²SCAN with a share 1/ε∞ of exact exchange at every range. Elements beyond Ni bring spin–orbit coupling, except beside some lanthanides. Zero-point motion, narrowing wide gaps by up to 1 eV, is omitted. Allowing for both, over 39 solids (Riemelmoser et al., 2026, Nat. Commun. 17, 8323) its mean error was 0.1 eV for gaps under 4.5 eV and 0.4 above. HSE06 rivals it only below 2 eV. The DFT code gives the permittivity and the levels, and our own scripts find the band edges among them.", "caveats": ["This hybrid has no fitted number, but its authors chose r²SCAN as its base by agreement with measured band gaps, and this crystal may have been among those compared."]}, "values": {"band_gap_by_DD-r²SCANH_in_eV": 3.65, "excess_of_the_least_direct_gap_over_the_band_gap_by_DD-r²SCANH_in_eV": 0.14, "electronic_permittivity_by_r²SCAN": 5.21}, "structure": {"cell": {"a": 10.026, "b": 5.247, "c": 7.093}, "sites": [["Pb", "4c", 0.1743, 0.25, 0.1051], ["V", "4c", 0.0287, 0.25, 0.5684], ["O", "4c", 0.1404, 0.25, 0.7313], ["O", "8d", 0.0894, 0.0061, 0.3875], ["Cl", "4c", 0.3951, 0.25, 0.4461]], "relaxed_in": "r²SCAN+rVV10", "starting_structure": "a measured one from the Crystallography Open Database"}, "notes_on_the_results": {"notes": ["The DFT code calculated the crystal as relaxed in r²SCAN+rVV10, with no atom moved, in the dielectric-dependent hybrid DD-r²SCANH, which here is r²SCAN with 19.2% exact exchange at every range.", "That share is the inverse of the electronic permittivity, which by perturbation theory in r²SCAN is 5.21, the mean of the principal values 4.75, 4.89 and 6.01.", "Band gap in DD-r²SCANH, with spin–orbit coupling: 3.65 eV, indirect, from Γ to the zone-boundary point k = (0.5, 0, 0.5). The least direct gap is 3.79 eV, at Γ. Without the coupling the band gap is 3.68 eV. The change that the coupling makes was found on a coarser k-mesh. Here k is in the reciprocal axes of the conventional cell."]}, "run_times": {"this_calculation": ["r²SCAN DFPT permittivity and Born charges with their ground state (24 atoms, 54 k-points, further k-points of its own for the field's response): 14 s on 16 vCPUs (AMD EPYC).", "r²SCAN-based global hybrid single point with band energies, 2 runs (24 atoms): 1.7 min (18 k-points, bands at 7 k-points) and 1.9 min (32 k-points, bands at 1 k-point) on 16 vCPUs (AMD EPYC).", "r²SCAN+SOC single point with band energies (24 atoms, 16 k-points, with a search for the band edges over many further k-points): 32 s on 16 vCPUs (AMD EPYC).", "r²SCAN-based global hybrid+SOC single point with band energies (24 atoms, 18 k-points, bands at 3 k-points): 6.0 min on 32 vCPUs (AMD EPYC).", "Together these used 4.4 vCPU-hours."]}}